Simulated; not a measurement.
{"formula": "Rb6AuH3Cl2", "space_group": "C2/m", "property": "relaxed structure and formation energy", "method": {"name": "r²SCAN+rVV10", "program": "our DFT code"}, "notes": ["A learned potential took the relaxation's first steps, and DFT finished it. No distortion of lower symmetry was looked for, except any that an order of spins or orbitals brings, so the crystal may be unstable against one.", "The values with spin–orbit coupling rest on a further run, with no atom moved. All the others leave it out. In our tests on six compounds, our DFT code and VASP differed by 0.01 eV per atom on average in the coupling's effect on the formation energy.", "The hull is built from a list of measured and predicted phases of these elements, in the same method. Most of those were relaxed by a learned potential and then loosely by DFT, which in a few left the potential's cell as it was.", "In our tests the cohesive energies of 22 transition metals missed by 0.4 eV per atom on average, and a compound carries its elements' errors in proportion.", "The formation energy leaves out zero-point energy, which matters with so much hydrogen.", "A label such as Rb1 counts that element's sites, in the structure's order.", "The formation energy is relative to bcc Rb, fcc Au, H₂ molecules and Cl₂ molecules.", "Our list of phases has no other structure of this formula, so none was compared.", "In our tests on compounds of Rh, Ir, Pd, Pt or Au with oxygen or a halogen, the gap in r²SCAN+rVV10 was typically 30 to 50% narrower than HSE06's, which may itself be too wide."], "values": {"formation_energy_eV_per_atom": -0.907, "energy_above_hull_meV_per_atom": 37, "cohesive_energy_eV_per_atom": 2.44, "band_gap_eV": 3.05, "gap_is_direct": false, "least_direct_gap_eV": 3.08, "density_g_per_cm3": 3.43, "volume_Å3_per_atom": 31.62, "magnetic_order": "none", "formation_energy_with_spin_orbit_eV_per_atom": -0.895, "band_gap_with_spin_orbit_eV": 2.96, "least_direct_gap_with_spin_orbit_eV": 2.98, "dimensions_of_bonding": 3, "is_polar": false, "nearest_neighbours_Å": {"Rb–H": 2.99, "Rb–Cl": 3.25, "Rb–Au": 3.33}, "neighbours": {"Rb1": "3 H (2 at 3.05 and 1 at 3.09 Å) and 3 Cl at 3.25 Å [RbH₃Cl₃ octahedron, uneven bonds, angles 86 to 93°]", "Rb2": "3 H (1 at 2.99 and 2 at 3.10 Å), 2 Cl at 3.26 Å and 1 Au at 3.33 Å", "Rb3": "3 H (2 at 2.99 and 1 at 3.09 Å), 1 Cl at 3.27 Å and 2 Au at 3.35 Å [RbH₃Cl, with angles of 91, 94, 96 and 172°]", "Au": "6 Rb (2 at 3.33 and 4 at 3.35 Å) [octahedron, angles 83 to 97°]", "H1": "6 Rb (4 at 2.99 and 2 at 3.09 Å)", "H2": "6 Rb at 2.99 to 3.10 Å", "Cl": "6 Rb (3 at 3.25, 2 at 3.26 and 1 at 3.27 Å)"}, "lowest_mixture_of_other_formulas": [{"formula": "RbH", "space_group": "Fm-3m", "share_of_atoms": 0.5, "formation_energy_eV_per_atom": -0.279, "structure_is_from": "the Materials Project"}, {"formula": "RbCl", "space_group": "Pm-3m", "share_of_atoms": 0.333, "formation_energy_eV_per_atom": -2.282, "structure_is_from": "the Materials Project"}, {"formula": "RbAu", "space_group": "Cmcm", "share_of_atoms": 0.167, "formation_energy_eV_per_atom": -0.26, "structure_is_from": "Alexandria"}], "energy_above_that_mixture_meV_per_atom": 37}, "structure": {"cell": {"a": 19.554, "b": 4.433, "c": 9.015, "beta": 103.79}, "sites": [["Rb", "4i", 0.1625, 0, 0.5957], ["Rb", "4i", 0.1751, 0, 0.0744], ["Rb", "4i", 0.495, 0, 0.2754], ["Au", "2a", 0, 0, 0], ["H", "2c", 0, 0, 0.5], ["H", "4i", 0.3327, 0, 0.1691], ["Cl", "4i", 0.3335, 0, 0.6653]], "relaxed_in": "r²SCAN+rVV10", "before_relaxation": {"source": "a calculated one from the Alexandria database", "space_group": "C2/m", "cell": {"a": 20.007, "b": 4.532, "c": 9.215, "beta": 103.72}, "sites": [["Rb", "4i", 0.1633, 0, 0.5941], ["Rb", "4i", 0.1751, 0, 0.076], ["Rb", "4i", 0.4956, 0, 0.2763], ["Au", "2a", 0, 0, 0], ["H", "2c", 0, 0, 0.5], ["H", "4i", 0.3315, 0, 0.1701], ["Cl", "4i", 0.3331, 0, 0.665]]}}, "notes_on_the_results": {"notes": ["The RbCl in the mixture lies 5 meV per atom below its usual form, which is in space group Fm-3m (COD 9009736).", "The RbAu in the mixture lies 20 meV per atom below a measured form, which is in space group Pm-3m (COD 1517938).", "No moments survive from a start with parallel spins.", "The band gap is indirect, from a point near k = (0, 0.45, 0) to the zone-boundary point k = (0.5, 0.5, 0). At their nearest, the two edges' k-points lie 0.18 Å⁻¹ apart. The least direct gap lies at the zone-boundary point k = (0.5, 0.5, 0). Here k is in the reciprocal axes of the conventional cell."], "on_the_method": {"known_error": "On compounds with a large volume per atom in our tests, it missed measured formation enthalpies by 0.06 eV per atom and volumes by 1.7% on average. Its competing phases and elements may have used any of our builds. Put on one zero, their energies agreed within 0.13 meV per atom in nine of ten, but about one magnetic run in fifty ended in another state."}}, "run_times": {"relaxation_and_ground_state": ["The learned potential PET-MAD, first guess at the structure, which DFT may not use (12 atoms): 11 s on 4 vCPUs (AMD EPYC).", "Our DFT code, r²SCAN+rVV10 single point, 2 runs (12 atoms): 9 s (25 k-points) and 16 s (24 k-points, spin-polarised) on 4 vCPUs (Intel Xeon).", "Our DFT code, r²SCAN+rVV10 relaxation, 2 runs (12 atoms): 6 s (24 k-points, 5 steps) and 14 s (108 k-points, 2 steps) on 16 vCPUs.", "Our DFT code, r²SCAN+rVV10 single point with band energies, 2 runs (12 atoms, 24 k-points): 9 s (bands at 46 k-points) and 11 s (bands at 65 k-points) on 16 vCPUs (Intel Xeon).", "Our DFT code, r²SCAN+rVV10 single point with band energies (12 atoms, 24 k-points, bands at 15 k-points): 13 s on 4 vCPUs (Intel Xeon).", "Our DFT code, r²SCAN+rVV10+SOC single point with band energies (12 atoms, 25 k-points, bands at 11 k-points): 10 s on 16 vCPUs (Intel Xeon).", "Together these used 17 vCPU-minutes."]}}